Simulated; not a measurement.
{"material": "amorphous Nb₂O₅", "defect": "Ta in place of Nb", "method": "These results are calculated by density functional theory, in the hybrid HSE06 unless a key names another functional. The film is modelled by 6 periodic cells, with no surface, which were chosen from 8 for a low energy and a wide gap. First the learned potential PET-MAD-S 1.6 quenched them from the melt at about 60 K/ps, with springs to keep hot anions from pairing. r²SCAN then aged each by keeping whichever of over 100 local disturbances lowered it, and r²SCAN+rVV10 relaxed it to zero stress. Plain r²SCAN then relaxed its atoms once more. Each site is a random Nb atom of a cell. The film only relaxes about the defect, and isn't melted or annealed with it, so an impurity that was there during growth may be bonded otherwise. Our plane-wave PAW DFT code relaxed each charge at fixed volume and spin, first in r²SCAN (500 eV) from distorted starts and from the neighbouring charges' structures, and then in HSE06 (450 eV) from the best of those, at Γ. Spin–orbit coupling and zero-point motion are left out. Charged cells have Kumagai and Oba's correction, and vertical levels that of Gake et al., both in our own code, with the film's dielectric constants from perturbation theory in r²SCAN, at Γ in one to three of its cells.", "known_error": "In our tests, mostly on vacancies, H and main-group guests in oxides and nitrides, a site's thermodynamic level in HSE06 moved by 0.05 eV in VASP at the same structures (root mean square), by 0.2 in a cell four times as large, and by 0.2 with 60% more starts, which moved a mean of six sites by 0.1. Most hardly moved, and a few by 1 eV or more. Those starts moved HSE06's vertical levels by 0.4 eV, and formation energies in both HSE06 and r²SCAN by 0.2, apart from two sites in Si₃N₄. Where we compared them, HSE06's gaps of such cells lay from about 1.5 eV under measured ones (SiO₂ and AlN) to about 1 over (Nb₂O₅), so whether a level near an edge is in a real film's gap isn't settled.", "check_against_measurements": "In HSE06, eleven vertical levels in amorphous oxides were 0.9 eV from measured absorption, photoemission and detrapping energies (root mean square), which misses our bar of 0.6, though an absorption also has the attraction that these leave out. The error in a change was 1.2 eV, against 2.1 for predicting none. HSE06's thermodynamic levels in two silicate glasses failed against redox potentials in melts: under 80% of pairs were in order, and changes were worse than predicting none. A melt compensates each charge and these cells don't, and the errors follow the defect's charge, by about 1 eV for each unit.", "warnings": ["Some of these results are doubtful; see the notes after them."], "definitions": "A level is the Fermi level at which two relaxed charges are equal in energy, whatever barrier lies between them. A vertical level keeps the atoms of its first charge, and has no attraction between electron and hole. Each method's edges are its own highest filled and lowest empty levels of the same cell with nothing added. They can be tail states, and they and the film's own traps can lie on the miscoordinated atoms that a fast quench leaves. U is the level at which a charge gains an electron less that at which it loses one. It is given only at sites where every carrier is on or beside the defect, and the spin on the Ta changes in both steps with no bond between anions made or broken, so its mean needn't be the difference of the mean levels. A carrier counts as spread if under about half of it lies in a sphere of 15 atoms' volume. So small a cell can't hold a shallow, hydrogen-like state. A state with no unpaired electron is spin-restricted. Each method has its own state of each charge, which is the lowest that it found, except that one with a spread carrier has to be 0.7 eV lower to count, and one with a carrier trapped elsewhere 0.5 eV. Charges that weren't tried can be lower, as the film itself can trap further carriers. A bond is any contact within 0.45 Å of the covalent radii's sum that no third atom bridges at over 80°. Formation energies have the Fermi level at the method's own valence edge, and exchange atoms with bcc Ta and bcc Nb. They leave out what the glass itself gained, where undoing the defect shows a gain. If the Ta held all the change, its formal valence would be the charge plus 5. An atom's spin or share is that in its Voronoi cell.", "charges_tried": ["+1", "0", "−1", "−2"], "site": "2 of 6", "place_angstrom": [6.58, 2.56, 7.84], "bonds_of_the_Nb_that_was_there_in_r2scan": "O at 1.77, O at 1.93, O at 2.00, O at 2.05, O at 2.14, O at 2.28 Å", "the_host_cells_atoms_by_number_of_bonds_in_r2scan": {"Nb": {"4": 1, "5": 5, "6": 20, "7": 4}, "O": {"2": 50, "3": 23, "4": 2}}, "structure_before_relaxing_made_from_the_r2scan_host": {"lattice_angstrom": [[11.391, -0.51, 0.042], [-0.488, 11.584, 0.526], [0.043, 0.534, 10.915]], "positions_angstrom": {"Nb1": [5.26, 10.96, 2.83], "Nb2": [8.76, 9.0, 11.28], "Nb3": [1.95, 8.01, 8.81], "Nb4": [6.69, 5.4, 1.23], "Nb5": [4.83, 7.76, 6.17], "Nb6": [0.37, 0.76, 4.22], "Nb7": [-0.12, 10.13, 8.88], "Nb8": [10.24, 8.6, 3.94], "Nb9": [6.65, 6.08, 8.39], "Nb10": [3.52, 9.68, 0.13], "Nb11": [10.43, 5.07, 1.25], "Nb12": [1.67, 3.04, 1.54], "Nb13": [6.79, 10.19, 5.58], "Nb14": [8.67, 8.37, 7.57], "Nb15": [6.38, 10.34, 8.86], "Nb16": [2.92, 10.44, 4.98], "Nb17": [9.64, 4.57, 8.52], "Nb18": [7.45, 6.84, 4.54], "Nb19": [3.63, 2.32, 9.85], "Nb20": [2.87, 5.06, 4.37], "Nb21": [8.82, 2.01, 4.93], "Nb22": [0.56, 8.46, 0.79], "Nb23": [5.5, 2.83, 3.35], "Nb24": [8.36, 11.47, 2.32], "Nb25": [11.1, 1.34, 9.71], "Nb26": [10.67, 5.27, 5.07], "Nb27": [3.59, 5.12, 7.64], "Nb28": [3.33, 1.75, 6.16], "Nb29": [3.07, 6.44, 1.17], "O30": [2.12, 3.67, 3.23], "O31": [10.57, 5.36, 3.07], "O32": [6.5, 6.59, 6.31], "O33": [5.41, 2.52, 9.53], "O34": [3.23, 4.17, 9.18], "O35": [8.13, 2.49, 6.68], "O36": [4.93, 9.71, 1.4], "O37": [3.04, 1.72, 8.12], "O38": [1.25, 2.47, 10.36], "O39": [4.11, 1.92, 4.41], "O40": [6.8, 0.62, 8.24], "O41": [-0.38, 12.03, 8.93], "O42": [7.72, 4.2, 8.6], "O43": [3.11, 11.46, 6.59], "O44": [9.39, 8.85, 9.34], "O45": [6.4, 5.88, 10.19], "O46": [10.06, 7.05, 0.84], "O47": [3.05, 3.86, 6.32], "O48": [1.02, 10.76, 4.89], "O49": [2.6, 4.69, 0.88], "O50": [3.16, 7.76, 10.23], "O51": [10.87, 7.31, 5.12], "O52": [7.07, 10.4, 3.59], "O53": [5.46, 1.19, 2.3], "O54": [9.95, 3.49, 4.77], "O55": [3.2, 8.7, 5.53], "O56": [7.1, 2.83, 4.18], "O57": [0.13, 9.07, 2.55], "O58": [0.27, 8.11, 9.55], "O59": [9.91, 10.48, 4.14], "O60": [1.52, 9.55, 7.83], "O61": [5.31, 2.24, 6.65], "O62": [1.63, 9.46, -0.65], "O63": [8.53, 4.79, 1.21], "O64": [10.33, 0.9, 5.34], "O65": [8.23, 8.64, 5.63], "O66": [2.51, 8.48, 1.42], "O67": [8.92, 9.64, 1.8], "O68": [7.43, 10.2, 10.33], "O69": [8.78, 7.67, 3.35], "O70": [0.76, 1.55, 2.6], "O71": [7.28, 0.09, 0.97], "O72": [0.87, 6.56, 0.96], "O73": [1.09, 5.4, 5.1], "O74": [6.99, 8.11, 8.61], "O75": [4.61, 4.4, 3.96], "O76": [5.0, 10.75, 4.81], "O77": [10.25, 2.72, 8.81], "O78": [8.63, 6.44, 7.97], "O79": [8.7, 5.75, 5.27], "O80": [7.81, 10.2, 7.48], "O81": [2.1, 6.42, 7.87], "O82": [5.89, 3.76, 1.67], "O83": [7.66, 0.34, 5.22], "O84": [1.57, 1.62, 5.44], "O85": [11.38, 3.4, 1.16], "O86": [4.6, 9.93, 9.5], "O87": [5.85, 8.23, 4.63], "O88": [6.75, 5.88, 3.15], "O89": [10.29, 5.29, 10.01], "O90": [3.28, 10.69, 3.16], "O91": [3.26, 12.01, 11.03], "O92": [10.66, 4.99, 7.04], "O93": [3.22, 2.21, 0.83], "O94": [5.49, 4.56, 7.73], "O95": [4.72, 6.9, 8.0], "O96": [9.01, 1.27, 3.03], "O97": [2.77, 6.39, 3.11], "O98": [7.49, 7.8, 11.74], "O99": [4.89, 6.36, 1.27], "O100": [3.78, 6.2, 5.74], "O101": [10.0, 0.47, 0.26], "O102": [10.79, 9.83, 10.94], "O103": [10.41, 9.2, 7.25], "O104": [5.49, 9.49, 6.96], "Ta105": [6.58, 2.56, 7.84]}}, "gap_in_hse06_ev": 4.24, "gap_in_r2scan_ev": 3.14, "levels": [{"charges": "+1/0", "above_valence_edge_in_hse06_ev": 0.84, "below_conduction_edge_in_hse06_ev": 3.41, "above_valence_edge_in_r2scan_ev": 0.62, "notes_on_hse06": ["Here the spin changes on the atoms beside the Ta, and hardly on the Ta itself."]}, {"charges": "0/−1", "above_valence_edge_in_hse06_ev": 3.91, "below_conduction_edge_in_hse06_ev": 0.33, "above_valence_edge_in_r2scan_ev": 3.11, "notes_on_hse06": ["Here a carrier lies mainly on the film's atoms beyond the defect's first neighbours at charge −1, in a trap that the film has anyway or that the defect made."]}, {"charges": "−1/−2", "above_valence_edge_in_hse06_ev": 3.47, "below_conduction_edge_in_hse06_ev": 0.77, "above_valence_edge_in_r2scan_ev": 2.78, "notes_on_hse06": ["Here a carrier lies mainly on the film's atoms beyond the defect's first neighbours at charge −1 and −2, in a trap that the film has anyway or that the defect made."]}, {"charges": "0/−2", "above_valence_edge_in_hse06_ev": 3.69, "below_conduction_edge_in_hse06_ev": 0.55, "above_valence_edge_in_r2scan_ev": 2.95, "notes_on_hse06": ["Here a carrier lies mainly on the film's atoms beyond the defect's first neighbours at charge −2, in a trap that the film has anyway or that the defect made."]}], "vertical_levels": [{"from_charge": "+1", "to_charge": "0", "above_valence_edge_in_hse06_ev": 2.55, "below_conduction_edge_in_hse06_ev": 1.69}], "states_in_hse06": [{"charge": "+1", "unpaired_electrons": 1, "carriers": "on or beside the defect", "lowest_of_the_charges_tried_at_fermi_levels": "below 0.84 eV", "formation_energy_in_r2scan_ev": -1.24, "correction_included_in_hse06_ev": 0.04, "bonds_of_the_added_Ta": "O at 1.78, O at 1.94, O at 1.98, O at 2.05, O at 2.10, O at 2.23 Å", "atoms_with_most_spin": [{"atom": "O35", "spin": 0.86, "from_the_added_atom_angstrom": 2.1, "bonds": "Ta at 2.10, Nb at 2.14 Å"}], "other_minima": [{"uncorrected_energy_over_this_in_hse06_ev": -0.49, "unpaired_electrons": 1, "carriers": "some trapped elsewhere in the film"}, {"uncorrected_energy_over_this_in_hse06_ev": 0.44, "unpaired_electrons": 1}], "unpaired_electrons_tried_in_either_method": [1], "starts": {"HSE06": 4, "r²SCAN": 9}, "largest_force_ev_per_angstrom": 0.019, "relaxed_positions_of_atoms_that_moved_over_0.15_angstrom": {"Nb8": [10.42, 8.62, 3.98], "Nb19": [3.46, 2.31, 9.83], "Nb21": [8.86, 1.96, 4.75], "O35": [8.1, 2.25, 6.73], "O38": [1.23, 2.39, 10.15], "O42": [7.75, 4.09, 8.38], "O45": [6.56, 5.8, 10.15], "O54": [9.82, 3.52, 4.91], "O69": [8.9, 7.79, 3.44], "Ta105": [6.45, 2.55, 7.99]}}, {"charge": "0", "unpaired_electrons": 0, "lowest_of_the_charges_tried_at_fermi_levels": "above 0.84 eV and below 3.69 eV", "formation_energy_in_r2scan_ev": -0.62, "bonds_of_the_added_Ta": "O at 1.78, O at 1.95, O at 1.98, O at 2.04, O at 2.10, O at 2.26 Å", "unpaired_electrons_tried_in_either_method": [0], "starts": {"HSE06": 1, "r²SCAN": 8}, "largest_force_ev_per_angstrom": 0.032}, {"charge": "−1", "unpaired_electrons": 1, "carriers": "some trapped elsewhere in the film", "formation_energy_in_r2scan_ev": 2.49, "correction_included_in_hse06_ev": 0.03, "bonds_of_the_added_Ta": "O at 1.79, O at 1.94, O at 1.95, O at 2.04, O at 2.07, O at 2.35 Å", "atoms_with_most_spin": [{"atom": "Nb14", "spin": 0.69, "from_the_added_atom_angstrom": 6.1, "bonds": "O at 1.98, O at 2.03, O at 2.04, O at 2.06, O at 2.07, O at 2.10, O at 2.72 Å"}], "other_minima": [{"uncorrected_energy_over_this_in_hse06_ev": 0.14, "unpaired_electrons": 1}], "unpaired_electrons_tried_in_either_method": [1], "starts": {"HSE06": 2, "r²SCAN": 9}, "largest_force_ev_per_angstrom": 0.028, "relaxed_positions_of_atoms_that_moved_over_0.15_angstrom": {"Nb14": [8.54, 8.29, 7.54], "O32": [6.62, 6.75, 6.38], "O42": [7.7, 4.04, 8.68], "O65": [8.3, 8.71, 5.49], "O78": [8.54, 6.31, 8.12]}}, {"charge": "−2", "unpaired_electrons": 0, "carriers": "some trapped elsewhere in the film", "lowest_of_the_charges_tried_at_fermi_levels": "above 3.69 eV", "formation_energy_in_r2scan_ev": 5.27, "correction_included_in_hse06_ev": 0.03, "bonds_of_the_added_Ta": "O at 1.80, O at 1.92, O at 1.96, O at 2.08, O at 2.10, O at 2.15 Å", "trapped_pairs": [{"what": "a pair of electrons", "mainly_on": [{"atom": "Nb5", "share": 0.19, "from_the_added_atom_angstrom": 5.6, "bonds": "O at 1.97, O at 1.99, O at 2.02, O at 2.04, O at 2.08, O at 2.25, O at 2.25 Å"}, {"atom": "Nb14", "share": 0.19, "from_the_added_atom_angstrom": 5.9, "bonds": "O at 2.00, O at 2.00, O at 2.03, O at 2.04, O at 2.08, O at 2.11, O at 2.29 Å"}, {"atom": "Nb13", "share": 0.18, "from_the_added_atom_angstrom": 5.0, "bonds": "O at 1.90, O at 2.04, O at 2.06, O at 2.10, O at 2.12, O at 2.13, O at 2.15 Å"}]}], "other_minima": [{"uncorrected_energy_over_this_in_hse06_ev": 0.47, "unpaired_electrons": 2}, {"uncorrected_energy_over_this_in_hse06_ev": 0.54, "unpaired_electrons": 2, "carriers": "some away from the defect"}], "unpaired_electrons_tried_in_either_method": [0, 2], "starts": {"HSE06": 4, "r²SCAN": 12}, "largest_force_ev_per_angstrom": 0.035, "relaxed_positions_of_atoms_that_moved_over_0.15_angstrom": {"Nb5": [5.25, 7.95, 6.69], "Nb7": [-0.39, 9.96, 8.73], "Nb9": [6.64, 5.88, 8.53], "Nb12": [1.72, 3.17, 1.74], "Nb13": [6.84, 10.06, 5.62], "Nb14": [8.3, 8.22, 7.42], "Nb16": [3.08, 10.33, 5.19], "Nb20": [3.08, 5.3, 4.52], "Nb21": [8.82, 1.86, 4.89], "Nb25": [11.0, 1.22, 9.54], "O30": [2.22, 3.79, 3.33], "O32": [6.85, 6.7, 6.49], "O38": [1.23, 2.2, 9.99], "O40": [6.94, 0.72, 8.31], "O41": [-0.67, 11.86, 8.79], "O42": [7.74, 4.05, 8.71], "O44": [9.17, 8.67, 9.29], "O45": [6.41, 5.73, 10.29], "O48": [1.21, 10.75, 4.97], "O55": [3.46, 8.71, 5.97], "O59": [10.1, 10.42, 4.15], "O60": [1.34, 9.52, 7.81], "O64": [10.45, 0.94, 5.23], "O65": [8.4, 8.66, 5.45], "O70": [0.9, 1.55, 2.66], "O74": [6.61, 8.08, 8.48], "O78": [8.55, 6.34, 8.27], "O83": [7.9, 0.28, 5.22], "O87": [5.94, 8.27, 4.85], "O89": [10.33, 5.14, 10.1], "O90": [3.36, 10.48, 3.33], "O93": [3.04, 2.26, 0.75], "O95": [4.76, 6.68, 8.18], "O97": [2.94, 6.49, 3.14], "O100": [4.04, 6.26, 5.84], "O102": [10.68, 9.71, 10.82], "O103": [10.19, 8.95, 7.21], "O104": [5.42, 9.87, 7.09]}}], "notes_on_the_results": {"warnings": ["A later check found that this learned potential's quench tends to leave Nb₂O₅ too open. We haven't tested how that affects the defects."]}}